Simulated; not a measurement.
{"material": "amorphous SiO₂/largely crystalline HfO₂ with an oxide layer of 50% Hg and 50% Ta", "family": "dipole layers between amorphous silica and largely crystalline hafnia", "design": {"dopant": "Hg", "codopant": "Ta", "share": 50}, "added_cations_1e14_per_cm2": {"Hg": 3.63, "Ta": 3.63}, "method": "Learned potentials made this structure. NEP89 quenched the two films, and PET-MAD relaxed them, and then, with every mass set to 25 u, melted the middle of the stack at 5000 K, held it at 3200 K for 4.5 ps, cooled it to 1400 K in 9 ps and then to 100 K, and relaxed it. r²SCAN at 500 eV (PAW, Γ point, dipole correction) then relaxed it for up to 12 steps, towards 0.12 eV/Å. Atoms tagged 0 stayed where the potentials put them, and those tagged 2 moved as one body. The undoped stacks' and crystalline oxides' values were calculated beforehand in the DFT code, with the same PAW files. A threshold shift is the vacuum step of a blank, which is the same stack with a layer of HfO₂, less this stack's.", "check_against_measurements": "This method missed its check: for six elements, differences between mean shifts were 0.32 V off, where 0.25 was allowed and predicting no change gives 0.44. That supports a large change's direction, and not its size. The other quantities are unchecked. No measured shift was compared for Hg.", "limits": "There is no silicon channel, gate metal or fixed charge, and the layer was put at the interface by hand. The potentials have no explicit long-range electrostatics. PET-MAD's energies favour large dipoles more than r²SCAN's do, so it probably exaggerates differences between layers. The slab's free faces can set its gap. The melt's height is fixed by an assumed volume for each oxide, which the added thickness mostly repeats.", "note": "This is one small glass. Its step scatters from glass to glass by 0.6 to 1.2 V, depending on the layer, so only the mean of many is a prediction. A state's shares are as the DFT code divides it among the atoms, and another division would give other shares.", "zero_of_the_shifts": "The blank only adds HfO₂ to HfO₂, which should shift nothing, yet its vacuum step lies 0.26 ± 0.05 V from that of the stack with no layer, for an unknown cause. So the zero of these shifts is unsure by about that much, and those from the blank were mostly more negative than the measured ones.", "r2SCAN": {"vacuum_step_hafnia_less_silica_eV": -1.198, "slab_gap_eV": 3.116, "highest_filled_state_shares": {"O": 0.74, "Si": 0.01, "Hf": 0.03, "Hg": 0.21, "Ta": 0.0}, "lowest_empty_state_shares": {"O": 0.48, "Si": 0.03, "Hf": 0.04, "Hg": 0.35, "Ta": 0.11}, "threshold_shift_V": -0.191, "largest_force_left_eV_per_angstrom": 0.066, "dopants": {"Hg": {"effective_coordination_number": 2.2, "oxygen_bond_angstrom": 2.034, "share_of_its_oxygens_on_Si": 0.56, "share_of_its_oxygens_on_Hf": 0.56}, "Ta": {"effective_coordination_number": 4.72, "oxygen_bond_angstrom": 1.926, "share_of_its_oxygens_on_Si": 0.06, "share_of_its_oxygens_on_Hf": 0.83}}, "Si_O_Si_bridges": 44, "oxygens_on_one_Si": 8, "O_O_bonds": 0}, "structure_from_the_learned_potentials": {"cell_angstrom": [10.5, 10.5, 29.0], "elements": "O O O Si O O Si Si O O O O O O Si O O Si Si O O O Si O O Si Si Si Si O O O Si Si O O O O O O O O O Si O Si O O O O O O Si Si Si O Si O Si O Si O O Si O Si Si O O O O O O O Hf O O O Hf O O O Hf O O O O Hf Hf Hf O Hf Hf Hf O Hf Hf O Hf O Hf Hf O O O Hf Hf O O O O O Hf O O O Hf O O O Hf Hf O Hf O Hf Hf O O O O O O O O O Hf O O O O O O O Hg O Hg O O O Hg Ta O O O O Ta Hg O O O O Ta O O Ta", "tags": "0010101110110011100001100000111101010111100011001100110001111111000011002121222112111212221121211121112122122111121222122221211111122211222212121111111111111111111111", "positions_angstrom": [[1.993, 1.491, 8.646], [4.124, 2.274, 7.249], [2.67, 8.118, 11.953], [9.264, 4.665, 5.725], [9.019, 9.434, 10.175], [5.684, 2.677, 5.218], [4.518, 10.082, 9.286], [3.723, 4.226, 10.877], [7.55, 0.901, 9.587], [8.797, 4.752, 7.279], [5.616, 9.184, 10.041], [0.747, 5.752, 9.452], [2.145, 7.383, 7.709], [10.11, 0.345, 8.401], [6.616, 5.473, 10.58], [0.401, 7.612, 14.307], [3.533, 3.697, 9.365], [0.971, 0.713, 7.638], [4.201, 2.12, 5.643], [4.209, 0.537, 5.281], [8.827, 8.846, 5.734], [3.926, 2.873, 11.76], [8.651, 10.417, 8.949], [0.707, 1.694, 6.356], [6.186, 9.282, 5.714], [2.077, 8.446, 6.476], [9.853, 7.606, 6.044], [4.667, 9.713, 6.102], [4.938, 1.638, 11.413], [5.17, 8.24, 12.56], [7.672, 4.92, 11.705], [6.865, 4.918, 9.048], [0.854, 7.152, 8.674], [8.844, 5.396, 12.763], [7.365, 2.613, 7.348], [5.066, 5.137, 10.997], [4.688, 10.034, 7.69], [1.759, 10.302, 11.684], [9.771, 9.328, 12.712], [0.88, 8.259, 9.875], [4.654, 0.455, 12.452], [10.065, 7.369, 7.67], [2.804, 2.816, 5.07], [7.881, 3.848, 8.266], [4.617, 1.092, 9.896], [7.852, 2.032, 10.664], [1.689, 9.894, 7.081], [1.978, 3.761, 7.347], [0.589, 3.376, 10.388], [6.79, 7.077, 10.726], [3.549, 8.567, 5.801], [7.71, 10.076, 7.737], [2.034, 8.973, 10.746], [0.85, 4.881, 10.834], [2.926, 2.761, 8.216], [8.186, 3.61, 5.051], [1.425, 3.113, 5.962], [3.096, 9.422, 9.611], [8.748, 10.001, 11.678], [8.844, 1.169, 11.695], [6.228, 8.463, 11.336], [8.801, 4.562, 14.133], [6.443, 2.312, 11.418], [9.482, 8.174, 13.831], [9.304, 6.249, 5.308], [7.235, 2.443, 5.726], [7.643, 9.903, 6.127], [7.726, 0.898, 5.435], [8.478, 3.173, 9.67], [2.41, 5.023, 11.4], [0.268, 4.088, 5.391], [0.856, 7.983, 5.493], [8.35, 4.798, 23.896], [9.527, 8.393, 20.256], [1.806, 3.045, 23.52], [6.669, 8.588, 16.846], [8.348, 1.299, 23.892], [0.334, 10.047, 22.135], [9.721, 8.296, 22.421], [1.186, 10.24, 18.8], [9.58, 4.985, 20.275], [0.332, 3.048, 22.133], [2.676, 9.991, 16.303], [8.558, 6.969, 13.22], [1.817, 4.77, 20.042], [3.057, 10.053, 21.937], [4.283, 8.32, 20.282], [1.807, 10.046, 23.522], [1.807, 6.545, 23.516], [7.057, 6.546, 23.524], [3.481, 3.972, 17.898], [3.186, 2.996, 19.802], [4.473, 8.298, 22.418], [2.885, 9.923, 19.845], [3.101, 8.298, 23.888], [5.454, 8.322, 18.426], [8.327, 6.657, 19.845], [9.68, 6.582, 18.307], [7.053, 3.046, 23.521], [9.411, 1.083, 19.945], [8.224, 10.002, 19.804], [0.085, 1.446, 18.224], [0.658, 1.297, 23.948], [1.873, 4.158, 15.626], [3.101, 4.796, 23.887], [9.72, 1.296, 22.421], [0.469, 8.276, 18.387], [5.91, 8.3, 23.949], [5.583, 3.045, 22.13], [5.642, 2.716, 19.081], [1.777, 8.121, 19.968], [9.158, 9.544, 17.958], [3.392, 9.597, 13.161], [3.059, 6.548, 21.932], [4.022, 1.229, 17.092], [5.585, 6.548, 22.134], [4.468, 1.296, 22.421], [0.66, 4.799, 23.946], [4.444, 5.536, 15.332], [8.308, 10.047, 21.937], [7.056, 10.046, 23.521], [9.719, 4.797, 22.421], [8.351, 8.296, 23.894], [5.499, 4.636, 18.514], [0.66, 8.294, 23.947], [3.005, 6.5, 19.743], [1.677, 2.13, 14.799], [7.136, 5.582, 18.753], [6.988, 8.24, 19.742], [0.274, 2.424, 13.604], [5.732, 3.469, 16.672], [8.307, 6.546, 21.938], [0.335, 6.546, 22.127], [5.908, 4.796, 23.945], [3.926, 1.155, 20.274], [3.703, 2.644, 14.69], [4.472, 4.796, 22.416], [5.907, 1.296, 23.947], [3.054, 3.042, 21.933], [3.099, 1.298, 23.896], [9.028, 1.263, 16.648], [8.305, 3.05, 21.937], [4.385, 4.824, 20.27], [5.587, 10.048, 22.128], [4.927, 6.809, 13.914], [1.604, 6.38, 18.166], [1.062, 1.677, 11.328], [7.276, 9.473, 12.05], [10.365, 3.551, 17.814], [6.614, 0.767, 15.941], [1.008, 5.863, 14.975], [7.921, 9.957, 16.459], [1.516, 2.22, 19.365], [1.316, 1.22, 16.549], [3.804, 9.428, 18.05], [6.708, 0.178, 18.504], [3.843, 3.937, 15.971], [8.94, 2.777, 15.174], [3.797, 8.92, 15.013], [8.701, 9.04, 15.022], [10.296, 5.396, 11.979], [1.291, 8.687, 16.665], [5.732, 1.604, 17.475], [2.258, 0.26, 14.362], [4.543, 6.553, 18.298], [0.33, 4.998, 18.837]]}, "structure_after_r2SCAN": {"cell_angstrom": [10.5, 10.5, 29.0], "elements": "O O O Si O O Si Si O O O O O O Si O O Si Si O O O Si O O Si Si Si Si O O O Si Si O O O O O O O O O Si O Si O O O O O O Si Si Si O Si O Si O Si O O Si O Si Si O O O O O O O Hf O O O Hf O O O Hf O O O O Hf Hf Hf O Hf Hf Hf O Hf Hf O Hf O Hf Hf O O O Hf Hf O O O O O Hf O O O Hf O O O Hf Hf O Hf O Hf Hf O O O O O O O O O Hf O O O O O O O Hg O Hg O O O Hg Ta O O O O Ta Hg O O O O Ta O O Ta", "tags": "0010101110110011100001100000111101010111100011001100110001111111000011002121222112111212221121211121112122122111121222122221211111122211222212121111111111111111111111", "positions_angstrom": [[1.993, 1.491, 8.646], [4.124, 2.274, 7.249], [2.691, 8.045, 11.918], [9.264, 4.665, 5.725], [9.015, 9.399, 10.134], [5.684, 2.677, 5.218], [4.578, 10.074, 9.284], [3.776, 4.214, 10.866], [7.567, 0.9, 9.583], [8.797, 4.752, 7.279], [5.741, 9.209, 9.984], [0.781, 5.748, 9.446], [2.145, 7.383, 7.709], [10.11, 0.345, 8.401], [6.663, 5.462, 10.58], [0.623, 7.551, 14.099], [3.56, 3.693, 9.356], [0.971, 0.713, 7.638], [4.201, 2.12, 5.643], [4.209, 0.537, 5.281], [8.827, 8.846, 5.734], [3.985, 2.858, 11.743], [8.656, 10.411, 8.937], [0.707, 1.694, 6.356], [6.186, 9.282, 5.714], [2.077, 8.446, 6.476], [9.853, 7.606, 6.044], [4.667, 9.713, 6.102], [5.003, 1.627, 11.392], [5.228, 8.198, 12.442], [7.719, 4.913, 11.704], [6.869, 4.895, 9.05], [0.854, 7.152, 8.674], [8.924, 5.343, 12.745], [7.365, 2.613, 7.348], [5.114, 5.132, 10.996], [4.688, 10.034, 7.69], [1.855, 10.277, 11.656], [9.888, 9.283, 12.605], [0.9, 8.28, 9.852], [4.754, 0.42, 12.404], [10.065, 7.369, 7.67], [2.804, 2.816, 5.07], [7.881, 3.848, 8.266], [4.658, 1.09, 9.878], [7.905, 2.025, 10.649], [1.689, 9.894, 7.081], [1.978, 3.761, 7.347], [0.656, 3.345, 10.374], [6.878, 7.063, 10.673], [3.549, 8.567, 5.801], [7.71, 10.076, 7.737], [2.083, 8.935, 10.728], [0.909, 4.853, 10.809], [2.926, 2.761, 8.216], [8.186, 3.61, 5.051], [1.425, 3.113, 5.962], [3.188, 9.363, 9.629], [8.813, 9.975, 11.642], [8.907, 1.144, 11.661], [6.326, 8.457, 11.268], [8.9, 4.466, 14.082], [6.5, 2.316, 11.407], [9.676, 8.11, 13.72], [9.304, 6.249, 5.308], [7.235, 2.443, 5.726], [7.643, 9.903, 6.127], [7.726, 0.898, 5.435], [8.522, 3.169, 9.652], [2.458, 4.999, 11.391], [0.268, 4.088, 5.391], [0.856, 7.983, 5.493], [8.649, 4.543, 23.736], [9.82, 8.159, 20.096], [2.105, 2.79, 23.36], [6.943, 8.402, 16.699], [8.647, 1.044, 23.732], [0.634, 9.792, 21.975], [10.02, 8.041, 22.261], [1.514, 10.058, 18.657], [9.888, 4.743, 20.11], [0.632, 2.793, 21.973], [2.876, 9.83, 16.22], [8.68, 6.919, 13.21], [2.112, 4.573, 19.924], [3.356, 9.798, 21.777], [4.596, 8.063, 20.119], [2.106, 9.792, 23.362], [2.106, 6.29, 23.356], [7.356, 6.291, 23.364], [3.734, 3.777, 17.742], [3.449, 2.775, 19.641], [4.772, 8.043, 22.258], [3.198, 9.664, 19.685], [3.4, 8.043, 23.728], [5.736, 8.05, 18.252], [8.634, 6.414, 19.689], [9.979, 6.343, 18.158], [7.353, 2.791, 23.361], [9.706, 0.839, 19.867], [8.504, 9.771, 19.663], [0.311, 1.248, 18.114], [0.957, 1.042, 23.788], [2.142, 4.153, 15.475], [3.4, 4.541, 23.726], [10.02, 1.042, 22.261], [0.75, 8.05, 18.27], [6.209, 8.045, 23.788], [5.882, 2.79, 21.97], [5.861, 2.476, 18.936], [2.074, 7.893, 19.825], [9.465, 9.392, 17.839], [3.516, 9.509, 13.075], [3.358, 6.293, 21.772], [4.26, 0.966, 16.998], [5.884, 6.293, 21.974], [4.767, 1.041, 22.261], [0.959, 4.544, 23.786], [4.833, 5.452, 15.226], [8.608, 9.792, 21.777], [7.355, 9.792, 23.36], [10.018, 4.542, 22.261], [8.65, 8.041, 23.734], [5.799, 4.399, 18.374], [0.959, 8.039, 23.787], [3.292, 6.259, 19.585], [1.882, 2.047, 14.775], [7.444, 5.31, 18.636], [7.297, 8.007, 19.542], [0.462, 2.351, 13.608], [5.969, 3.28, 16.533], [8.606, 6.292, 21.778], [0.634, 6.291, 21.966], [6.208, 4.541, 23.785], [4.158, 0.92, 20.104], [3.929, 2.531, 14.637], [4.771, 4.541, 22.256], [6.206, 1.041, 23.787], [3.353, 2.787, 21.773], [3.399, 1.043, 23.736], [9.21, 1.159, 16.602], [8.604, 2.795, 21.776], [4.671, 4.582, 20.112], [5.886, 9.793, 21.968], [5.177, 6.777, 13.829], [1.9, 6.158, 18.022], [1.153, 1.649, 11.317], [7.358, 9.429, 12.058], [10.586, 3.358, 17.59], [6.848, 0.595, 15.769], [1.27, 5.843, 14.815], [8.16, 9.831, 16.379], [1.714, 2.142, 19.191], [1.528, 1.062, 16.472], [4.084, 9.144, 17.883], [7.026, 0.008, 18.324], [4.092, 3.89, 15.829], [9.11, 2.713, 15.159], [3.943, 8.76, 14.889], [8.985, 8.964, 14.95], [10.358, 5.354, 11.951], [1.513, 8.481, 16.537], [5.967, 1.411, 17.302], [2.468, 0.191, 14.316], [4.844, 6.286, 18.126], [0.639, 4.743, 18.674]]}, "run_times": ["melt and quench of 2 cells with the learned potential PET-MAD, 64 runs (166 atoms): 2,967 to 5,848 s each on 4 vCPUs (AMD EPYC, Intel Xeon).", "r²SCAN relaxation, 120 runs (166 atoms): 178 to 1,209 s each on 16 vCPUs (AMD EPYC, Intel Xeon).", "HSE06 single point, 3 runs (166 atoms): 631 to 930 s each on 16 vCPUs (AMD EPYC, Intel Xeon)."]}